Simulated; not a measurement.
{"formula": "Ni3OF5", "space_group": "P2_1", "property": "magnetic ordering temperature, exchange couplings and magnons", "method": {"name": "r²SCAN+U (U = 2.4 eV on Ni) fit to collinear orders' energies, with a classical Monte Carlo", "program": "The DFT code and UppASD 6.0.2", "known_error": "On oxides and fluorides with a U it was mostly too low, and came within a quarter of the measured ordering temperature for 7 of 9 in our first test but only 1 of 11 in a second, where it gave 0.1 to 2 times the measured one, and it was far too high for a ferromagnetic iodide."}, "notes": ["These values belong to the calculated collinear order, which may well not be the real one, and another order would have others.", "The couplings are from the energies of collinear orders, with the relaxed crystal held. 24 runs were made, in cells of up to 36 atoms. The k-meshes have 24 to 48 points.", "The Curie–Weiss temperature is much rougher than an ordering temperature, and can have the wrong sign where couplings compete.", "A coupling's neighbours are the number of such pairs that an atom of its first site has, on average.", "With the same couplings, quantum spins S would have mean-field and Curie–Weiss temperatures (S + 1)/S times as large as these classical ones.", "With a U the couplings and magnons may still be too strong. Classical spins order too low, which can hide that in the temperature.", "An element's sites are numbered as they come in the structure.", "The remaining notes are on the crystal's structure and ground state.", "In our tests on five chlorides and bromides, the gap in r²SCAN with a U was up to 1.5 eV too narrow. We have tested no fluoride, whose gap may be several eV too narrow.", "r²SCAN+U can choose the wrong magnetic order, or give one to a crystal that really has none."], "caution": "Some of these results are doubtful; see the notes after them.", "structure": {"cell": {"a": 5.575, "b": 4.639, "c": 7.697, "beta": 93.9}, "sites": [["Ni", "2a", 0.0763, 0, 0.3307], ["Ni", "2a", 0.2518, 0.5015, 0.9914], ["Ni", "2a", 0.412, 0.9791, 0.6682], ["O", "2a", 0.2133, 0.6898, 0.7666], ["F", "2a", 0.0442, 0.7867, 0.1023], ["F", "2a", 0.1219, 0.1934, 0.5636], ["F", "2a", 0.2856, 0.2946, 0.2258], ["F", "2a", 0.3809, 0.7939, 0.4295], ["F", "2a", 0.453, 0.1913, 0.8975]], "relaxed_in": "r²SCAN+U (U = 2.4 eV on Ni)", "starting_structure": "a calculated one from the Alexandria database"}, "values": {"neel_temperature_K": null, "mean_field_temperature_K": null, "curie_weiss_temperature_K": 110, "model_keeps_the_order": null, "magnon_bandwidth_meV": null, "mean_spins_with_what_they_induce_μB": {"Ni1": 2.3, "Ni2": 2.5, "Ni3": 2.3}, "chief_couplings": [{"pair": "Ni1–Ni2", "distance_Å": 2.98, "neighbours": 1, "spins": "parallel", "J_meV": 26.9}, {"pair": "Ni1–Ni2", "distance_Å": 3.67, "neighbours": 1, "spins": "opposed", "J_meV": -7.8}, {"pair": "Ni2–Ni3", "distance_Å": 3.49, "neighbours": 1, "spins": "parallel", "J_meV": 26.3}, {"pair": "Ni2–Ni3", "distance_Å": 3.63, "neighbours": 1, "spins": "parallel", "J_meV": -3.7}, {"pair": "Ni1–Ni3", "distance_Å": 3.51, "neighbours": 1, "spins": "parallel", "J_meV": 18.6}, {"pair": "Ni1–Ni3", "distance_Å": 3.74, "neighbours": 1, "spins": "parallel", "J_meV": -5.3}, {"pair": "Ni2–Ni2", "distance_Å": 3.61, "neighbours": 2, "spins": "opposed", "J_meV": -3.9}, {"pair": "Ni2–Ni2", "distance_Å": 3.65, "neighbours": 2, "spins": "opposed", "J_meV": -5.3}, {"pair": "Ni1–Ni1", "distance_Å": 3.63, "neighbours": 2, "spins": "opposed", "J_meV": -2.8}]}, "ground_state": {"method": "r²SCAN+U", "program": "dft", "energy_above_hull_meV_per_atom": 68, "magnetic_order": "antiferromagnetic"}, "notes_on_the_results": {"notes": ["They are fitted to E = −Σ J e·e over pairs of unit vectors, so a positive J favours parallel spins. There are 16 couplings, out to 4.6 Å, which take in those of longer bonds. Of the couplings, 7 are too small to tell from none, and taken as none. The fit has no separate term for 3 bonds within that reach, the shortest at 4.64 Å, so their couplings are either missing or taken in by others. The fit misses the energies by 1.3 meV per spin, where those energies span 42 meV per spin. So large a misfit could hide weak couplings that matter, so the results are rough.", "All of one atom's couplings add up to: Ni1 +53.8, Ni2 +75.7, Ni3 +36.0 meV. In such a sum each counts as positive where it favours this order. In the model, parallel spins lie 13 meV per spin above this order, with the structure held.", "Cooled in UppASD, the model ends in a spiral or canted state, 1.5 meV per spin below this order. That gain is 5.3% of the cooled state's energy. In that state the Ni2–Ni3 pairs at 3.63 Å that are parallel in this order have a mean cosine of −0.55, and the Ni1–Ni3 pairs at 3.74 Å that are parallel in this order have a mean cosine of −0.45. The gain is under twice what the fit misses its own energies by, so it doesn't show which state is really lower.", "In a classical Monte Carlo (UppASD) the cooled state orders at 42 K, against 230 K in mean field. Since that state isn't the collinear order that was calculated, neither of its temperatures is given as a value."]}, "run_times": {"this_property": ["r²SCAN+U single point, 20 runs (spin-polarised): from 15 s (18 atoms, 48 k-points) to 56 s (36 atoms, 24 k-points) on 16 vCPUs, summing to 8.1 min.", "r²SCAN+U single point, 4 runs (18 atoms, 48 k-points, spin-polarised): 23 to 52 s each on 4 vCPUs (Intel Xeon), summing to 2.8 min.", "UppASD, classical Heisenberg Monte Carlo temperature scan with the model's ground state (6 spins and 18 couplings per cell, supercells of some thousands of spins): 27 s on 16 vCPUs (AMD EPYC).", "Together these used 2.5 vCPU-hours."]}}